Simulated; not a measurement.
{"formula": "V4MoSn", "space_group": "Cmmm", "property": "Mössbauer parameters", "of": {"nucleus": "119Sn"}, "method": {"name": "r²SCAN", "program": "dft", "known_error": "In our tests its isomer shifts missed 27 measured ones by 0.12 mm/s on average, and its splittings were typically a quarter off, and too large for tin(II)."}, "notes": ["The parameters are for atoms at rest. Velocities are for the γ ray of 23.87 keV. The splitting has the sign of eQVzz, for the excited level's tabulated quadrupole moment Q of −132 mb (Stone, IAEA, INDC(NDS)-0833, 2021).", "The hyperfine field rests on the calculated magnetic order, leaves out its orbital and dipolar parts, and isn't given as a value. At Sb in Pd₂MnSb it was 15% too large (Phys. Rev. C 13, OSTI 7362589).", "The isomer shift is against CaSnO₃ or SnO₂, from the density at the nucleus by a straight line that is fitted to the measured shifts of 27 sites. How well it ranks similar crystals hasn't been tested.", "Spin–orbit coupling is left out, which can move the gradients at and beside Sn. In our tests it moved some heavy elements' by next to nothing, and Bi's in Bi₂Se₃ by over half.", "The gradients are those of the magnetic state, whose order, uneven filling of the orbitals or slight distortion can give a site a gradient or an asymmetry that the structure's symmetry forbids.", "Where the asymmetry is near 1, the signs and Vzz's axis say little.", "The remaining notes are on the crystal's structure and ground state.", "r²SCAN can give a metal moments that are too large, or that the real one lacks, and can choose the wrong order."], "structure": {"cell": {"a": 4.363, "b": 9.298, "c": 4.416}, "sites": [["V", "4i", 0, 0.3253, 0], ["V", "4j", 0, 0.1793, 0.5], ["Mo", "2a", 0, 0, 0], ["Sn", "2c", 0.5, 0, 0.5]], "relaxed_in": "r²SCAN", "starting_structure": "a calculated one from the Alexandria database"}, "values": {"sites": {"Sn": {"isomer_shift_mm_per_s": 1.35, "quadrupole_splitting_mm_per_s": -0.13, "Vzz_1e21_V_per_m2": 1.39, "asymmetry": 0.89, "Vzz_axis": "at 33° to its shortest bond (to V)", "contact_hyperfine_field_T": null}}}, "ground_state": {"method": "r²SCAN", "program": "dft", "energy_above_hull_meV_per_atom": 94, "magnetic_order": "antiferromagnetic"}, "notes_on_the_results": {"notes": ["At Sn the calculation gives a contact hyperfine field of zero.", "By Löwdin's projections, Sn's valence shell holds 1.30 s and 3.27 p electrons, of which the p orbital along the axis of Vzz holds 1.08 electrons, and the two across it 1.09 each on average. These counts move charge from anions to cations, so they compare only between sites with like neighbours, and to about 0.03 electron. In our tests an imbalance of under 0.2 electron followed the gradient poorly. In a few test crystals an s electron was worth about +3.6 mm/s of shift, and a p electron −0.4."]}, "run_times": {"this_property": ["r²SCAN single point with electric field gradients, 2 runs (12 atoms, spin-polarised): 76 s (480 k-points) and 1.9 min (1,040 k-points) on 16 vCPUs (Intel Xeon).", "r²SCAN single point (12 atoms, 576 k-points, spin-polarised): 2.3 min on 16 vCPUs (Intel Xeon).", "Together these used 87 vCPU-minutes."]}}